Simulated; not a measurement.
{"formula": "C11H11ClN2Sn", "space_group": "P-1", "property": "Mössbauer parameters", "of": {"nucleus": "119Sn"}, "method": {"name": "r²SCAN+rVV10", "program": "dft", "known_error": "In our tests its isomer shifts missed 27 measured ones by 0.12 mm/s on average, and its splittings were typically a quarter off, and too large for tin(II)."}, "notes": ["The parameters are for atoms at rest. Velocities are for the γ ray of 23.87 keV. The splitting has the sign of eQVzz, for the excited level's tabulated quadrupole moment Q of −132 mb (Stone, IAEA, INDC(NDS)-0833, 2021).", "The isomer shift is against CaSnO₃ or SnO₂, from the density at the nucleus by a straight line that is fitted to the measured shifts of 27 sites. How well it ranks similar crystals hasn't been tested.", "Spin–orbit coupling is left out, which can move the gradients at and beside Sn. In our tests it moved some heavy elements' by next to nothing, and Bi's in Bi₂Se₃ by over half.", "The remaining notes are on the crystal's structure and ground state.", "In a crystal of molecules, the gap in r²SCAN+rVV10 was typically 35 to 45% narrower than by G₀W₀ in our tests."], "values": {"sites": {"Sn": {"isomer_shift_mm_per_s": 3.04, "quadrupole_splitting_mm_per_s": 2.48, "Vzz_1e21_V_per_m2": -29.7, "asymmetry": 0.19, "Vzz_axis": "at 36° to its shortest bond (to N)"}}}, "structure": {"cell": {"a": 7.957, "b": 9.047, "c": 8.903, "alpha": 112.59, "beta": 105.23, "gamma": 96.32}, "sites": [["N", "2i", 0.1321, 0.4099, 0.3007], ["N", "2i", 0.1746, 0.7083, 0.5496], ["H", "2i", 0.0091, 0.2479, 0.0449], ["H", "2i", 0.0073, 0.9714, 0.6302], ["H", "2i", 0.1634, 0.0275, 0.0702], ["H", "2i", 0.185, 0.0928, 0.825], ["H", "2i", 0.2182, 0.0522, 0.6261], ["H", "2i", 0.3744, 0.9232, 0.9663], ["H", "2i", 0.3801, 0.0834, 0.3571], ["H", "2i", 0.404, 0.4947, 0.8718], ["H", "2i", 0.4297, 0.349, 0.6066], ["H", "2i", 0.4101, 0.4195, 0.1639], ["H", "2i", 0.4748, 0.3021, -0.013], ["Sn", "2i", 0.0051, 0.6157, 0.2832], ["C", "2i", 0.1031, 0.2642, 0.1664], ["C", "2i", 0.1521, 0.9987, 0.6934], ["C", "2i", 0.1886, 0.1433, 0.1813], ["C", "2i", 0.2135, 0.8499, 0.6946], ["C", "2i", 0.2449, 0.442, 0.4602], ["C", "2i", 0.261, 0.5989, 0.5945], ["C", "2i", 0.3087, 0.175, 0.3421], ["C", "2i", 0.3231, 0.8317, 0.8339], ["C", "2i", 0.3359, 0.3231, 0.4819], ["C", "2i", 0.3568, 0.6742, 0.7725], ["C", "2i", 0.4751, 0.6084, 0.878], ["Cl", "2i", 0.2547, 0.7193, 0.1987]], "relaxed_in": "r²SCAN+rVV10", "starting_structure": "a measured one from the Crystallography Open Database"}, "ground_state": {"method": "r²SCAN+rVV10", "program": "dft", "energy_above_hull_meV_per_atom": 156, "magnetic_order": "none"}, "notes_on_the_results": {"notes": ["By Löwdin's projections, Sn's valence shell holds 1.75 s and 1.55 p electrons, of which the p orbital along the axis of Vzz holds 0.75 electrons, and the two across it 0.40 each on average. These counts move charge from anions to cations, so they compare only between sites with like neighbours, and to about 0.03 electron. In our tests such counts followed large changes of a gradient, but not always those of about 10%. In a few test crystals an s electron was worth about +3.6 mm/s of shift, and a p electron −0.4."]}, "run_times": {"this_property": ["r²SCAN+rVV10 single point with electric field gradients (52 atoms, 80 k-points): 29 s on 16 vCPUs (Intel Xeon).", "r²SCAN+rVV10 single point (52 atoms, 80 k-points): 49 s on 16 vCPUs (Intel Xeon).", "Together these used 21 vCPU-minutes."]}}